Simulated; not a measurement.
{"property": "capture of carriers at a defect's level", "host": "Hf₀.₅Zr₀.₅O₂ in hafnia's polar orthorhombic form, with Hf and Zr in alternate (001) planes", "formula": "HfZrO4", "space_group": "Pc", "defect": "Al on a site of Hf next to Al on a site of Zr", "symbol": "Al_Hf–Al_Zr", "level": "(0/-1)", "method": "Every value is calculated by DFT, and not measured, in our plane-wave PAW DFT code. Each is under its method's name: the screened hybrid HSE06; DD-r²SCAN, which is r²SCAN with a share of 1/ε∞ = 0.205 of unscreened exact exchange; the middle-range hybrid HISS; or plain r²SCAN, whose gap is too narrow. The cell has 144 sites, on r²SCAN's lattice, with one mean-value k-point and smooth cutoffs centred on 510 eV (HSE06 and HISS) and 540 eV (DD-r²SCAN and r²SCAN). Each charge's start came from a search of many sites, shapes and spins in r²SCAN and HSE06, on an earlier build. HSE06 relaxed those starts. To find two states that a downhill path joins, one charge's structure is then given the other charge and relaxed. Each method relaxed both states at those spins, and followed each along the line through the minima, with closed shells kept unpolarised. Lower electronic states were searched for at both minima's structures, and not at the other points. The points take a looser SCF tolerance than the default, which moved a test's energy by under 0.2 meV. Where the carrier leaves its orbital on the defect, the difference of the two curves is extended as a straight line. Levels have Kumagai and Oba's correction (Phys. Rev. B 89, 195205), and count from that method's own band edges. The ions beyond the cell are added, as a second vibration that a point charge displaces, to the relaxation energies, Huang–Rhys factors, light, barriers and cross-sections. Cross-sections follow Alkauskas, Yan and Van de Walle (Phys. Rev. B 90, 075202), on each method's anharmonic curves. All take HSE06's electron–phonon coupling with the bands within 26 meV of the edge, uncorrected for the cell's charge, and a point charge's Sommerfeld factor at HSE06's harmonic mean mass. That analysis is by our own code. There is no spin–orbit coupling, dispersion term, vibrational entropy or narrowing of the gap by vibrations.", "lab_check": {"result": "This kind missed most of the marks that were set before it was compared with measurements. Only its levels passed. The figures are HSE06's, mostly for Si, Ge and GaN, and no gate oxide or silicon nitride was checked.", "levels": "Passed in HSE06 and DD-r²SCAN, and missed in the other two. 55 of 57 were found, and missed by 0.13 eV on average (10% of the gap), and by up to 0.67. DD-r²SCAN's missed by 0.13, HISS's by 0.18 and r²SCAN's by 0.28. Differences within a host missed by 0.14 eV, which is 90% of their mean size, though those over 0.2 eV had the right sign in 93% of pairs. The only three in oxides (Ga₂O₃ and ZnO) were all about 0.4 eV too shallow (34 to 71% of their depth). HSE06's gaps of GaN and AlN are 8% too narrow, and the other hybrids' 5 to 16% too wide. Oxides' gaps may be further off.", "relaxation_energies": "Missed. 20 were too large by 0.17 eV on average (53% of the measured mean), as an offset and not a factor, and the other hybrids' were larger still. In GaN about 0.07 eV of that comes from how the measured ones are defined. Changes within a host were good to 28%, and those over 0.1 eV had the right sign in 96% of pairs. Ten phonon energies were 37% too low, largely as they leave out the ions beyond the cell.", "light": "Missed. All 16 energies were too low, by 0.45 eV on average (17%; DD-r²SCAN's missed by 12% and HISS's by 11%) and by up to 1.3 in ZnO, though changes over 0.2 eV within a host all had the right sign. Ten widths in GaN were within 11% on average, but their order was unreliable.", "cross_sections": "Missed badly. 30 of 44 got a value. The 16 that release under three times their relaxation energy were off by a median factor of 10, and by up to 10⁵. The other 14 were off by a median factor of about 6,000, and by up to 10¹⁰ or more, nearly all too low, as were all 7 at attractive centres.", "barriers": "Missed. The cross-sections' own had a value for only 11, which missed by 0.02 eV on average, or as much as their size. Of the 16 classical barriers on the curves, 8 were under 0.1 eV, and the rest were 0.12 to 2.3 eV. So a high barrier or a small cross-section here doesn't show that the real capture is slow."}, "known_error": "A random sample, of 69 levels of 25 defects, was repeated in HSE06 in a cell about twice as large, at one k-point. In gaps over 2 eV the levels moved by 0.3% of the gap on average, the relaxation energies by 1.5% of their mean and the barriers by 5% of theirs. In narrower gaps those were 1.3%, 7% and 27%, the last mostly in a few cases. Cross-sections typically moved under twofold, but at worst by over 10⁵ (in Ge). By the later, fuller set of those repeats, about one in nine distances between the minima, and one in seven Huang–Rhys factors, moved by 10% or more. Searching 26 crossings in all coordinates changed their barriers by about 20% of their mean, and lowered 5 by over 0.1 eV. In a small cell, VASP's HSE06 repeated 172 sums of the two relaxation energies to 0.3% of their mean in the wider gaps, and to 0.5% in the narrower. In one more it ended in another electronic state, and was 55% higher. A barrier that rests on an extended curve is rough. Searching 61 defects again, with three times the random moves, found a lower state at 7 of their 183 stable charges (4%).", "definitions": "Q is the mass-weighted distance along the straight line from the higher charge's minimum (x = 0) to the lower's (x = 1). A charge's relaxation energy is its energy at the other's structure above its own minimum. Its phonon energy is from the cell's curvature along Q about that minimum, and its Huang–Rhys factor counts the phonons in its relaxation. A barrier on the curves is the least classical energy at which the two states meet, with the carrier at its band's edge. Tunnelling or a crossing off the line can make a real activation energy far lower, and a repulsive centre's field adds to it. Marcus's is (released − λ)²/4λ, for the mean relaxation energy λ, where the two are within twofold. A capture is inverted if it releases more than the final charge's relaxation energy. Light's energies are vertical ones, between the level and that band's edge. They're given where they lie in the gap and both charges keep the carrier on the defect, and don't show that it glows. A width is at half height, for a Gaussian. It takes one vibration along the line for all those in the cell, and so is narrower than they would give wherever soft and stiff ones both take part. A cross-section is for direct capture by many phonons alone, into one final structure, and is the coefficient over √(3kT/m), with the density-of-states mass. It leaves out capture through excited or hydrogen-like states, other vibrations, Auger capture and light, so a real one can be far larger. The carrier is taken to be in its band, though many oxides trap holes by themselves. A host's atom between the sites, with an empty site beside it, has sometimes just swung aside by about 1 Å, with its bonds whole. A small v is a vacancy.", "notes_with_values_in_HSE06_unless_they_name_another_method": ["In this host HSE06 traps a hole with no defect, about 0.35 eV from its band's edge. So a defect binds one only by as much as its level is deeper than that.", "Some of these results are doubtful; see the notes after them."], "band_gap_eV": {"HSE06": 5.62, "DD-r²SCAN": 6.33, "HISS": 6.49, "r²SCAN": 4.47}, "level_above_valence_band_eV": {"HSE06": 2.01, "DD-r²SCAN": 2.15, "HISS": 2.5, "r²SCAN": 0.97}, "distance_between_the_minima_u½Å": {"HSE06": 6.92, "DD-r²SCAN": 6.96, "HISS": 7.41, "r²SCAN": 7.05}, "longest_move_of_an_atom_Å": {"HSE06": 1.07, "DD-r²SCAN": 1.1, "HISS": 1.2, "r²SCAN": 1.09}, "part_of_each_relaxation_energy_from_ions_beyond_the_cell_eV": 0.29, "states": [{"charge": 0, "net_spin_μB": 0, "structure_in_HSE06": "One O lies between the sites, with 1 O at 1.44 Å, 1 Al at 1.93 Å and 1 Hf at 2.13 Å. One Al lies 0.36 Å from a 7-fold site of Hf, with 6 O at 1.88 to 2.10 Å. One Al lies 0.34 Å from a 7-fold site of Zr, with 6 O at 1.85 to 2.06 Å. A 4-fold site of O is empty, 1.57 Å from the O, 4.73 Å from the Al and 2.44 Å from the Al.", "relaxation_is_a_rough_one_from_an_extended_curve_in": "HSE06, DD-r²SCAN and HISS", "relaxation_energy_eV": {"HSE06": 2.98, "DD-r²SCAN": 3.01, "HISS": 3.87, "r²SCAN": 1.61}, "phonon_energy_meV": {"HSE06": 70, "DD-r²SCAN": 66, "HISS": 71, "r²SCAN": 60}, "Huang_Rhys_factor": {"HSE06": 42.0, "DD-r²SCAN": 45.0, "HISS": 54.0, "r²SCAN": 25.0}}, {"charge": -1, "net_spin_μB": 1, "structure_in_HSE06": "One Al lies 0.36 Å from a 7-fold site of Hf, with 6 O at 1.86 to 2.27 Å. One Al lies on a 7-fold site of Zr, with 6 O at 1.90 to 2.12 Å. Those two atoms are 4.32 Å apart.", "relaxation_is_a_rough_one_from_an_extended_curve_in": "HSE06, DD-r²SCAN, HISS and r²SCAN", "relaxation_energy_eV": {"HSE06": 4.44, "DD-r²SCAN": 4.66, "HISS": 5.05, "r²SCAN": 4.1}, "phonon_energy_meV": {"HSE06": 25, "DD-r²SCAN": 27, "HISS": 28, "r²SCAN": 24}, "Huang_Rhys_factor": {"HSE06": 170.0, "DD-r²SCAN": 170.0, "HISS": 170.0, "r²SCAN": 160.0}}], "electron_capture": {"reaction": "Al_Hf–Al_Zr(0) + e⁻ → Al_Hf–Al_Zr(-1)", "centre": "neutral", "energy_released_eV": {"HSE06": 3.61, "DD-r²SCAN": 4.18, "HISS": 4.0, "r²SCAN": 3.49}, "barrier_rests_on_an_extended_curve_in": "HSE06, DD-r²SCAN, HISS and r²SCAN", "barrier_on_the_curves_eV": {"HSE06": 0.06, "DD-r²SCAN": 0.02, "HISS": 0.09, "r²SCAN": 0.03}, "Marcus's_barrier_eV": {"HSE06": 0.0, "DD-r²SCAN": 0.01, "HISS": 0.01}, "no_cross_section": "No usable electron–phonon coupling was obtained."}, "hole_capture": {"reaction": "Al_Hf–Al_Zr(-1) + h⁺ → Al_Hf–Al_Zr(0)", "centre": "attractive", "energy_released_eV": {"HSE06": 2.01, "DD-r²SCAN": 2.15, "HISS": 2.5, "r²SCAN": 0.97}, "barrier_rests_on_an_extended_curve_in": "r²SCAN", "Marcus's_barrier_eV": {"HSE06": 0.19, "DD-r²SCAN": 0.19, "HISS": 0.22}, "no_cross_section": "No usable electron–phonon coupling was obtained."}, "agreement_between_methods": {"the_level_lies": {"in the gap's lower half": "HSE06, DD-r²SCAN, HISS and r²SCAN"}, "the_lower_barrier_on_the_curves_is": {"the electron's": "HSE06, DD-r²SCAN, HISS and r²SCAN"}, "the_electron's_capture_is": {"not inverted": "HSE06, DD-r²SCAN, HISS and r²SCAN"}, "the_hole's_capture_is": {"not inverted": "HSE06, DD-r²SCAN, HISS and r²SCAN"}, "range_of_λ_among_the_hybrids_as_percent_of_its_mean": 19}, "atoms_in_HSE06": {"orbital_that_takes_the_carrier": "By Löwdin's projections at x = 0.44 and one k-point, which can make like atoms differ, it has 43% on O2 (mostly p), 34% on O1 (mostly p) and 9% on O12 (mostly p), and 2% on the half of the atoms that is furthest from the defect.", "bonds_and_near_distances_that_change_most_Å_from_0_to_-1": ["O1–O2 1.442 → 2.764", "Zr1–O1 3.858 → 2.781", "O1–Hf2 3.136 → 2.258", "O13–Hf2 2.862 → 3.181", "O2–O12 2.45 → 2.22", "O2–Al1 2.100 → 1.913", "O12–Al1 2.096 → 2.275"], "columns": "atom | place at x = 0, in Å from the defect's middle | move to x = 1, in Å | moments at x = 0 and 1, in μB | Bader charges likewise", "nearest_atoms": ["Al1 | 2.62 0.61 -1.25 | -0.02 0.04 -0.05 | 0.00 0.01 | 2.59 2.59", "Al2 | -0.67 0.65 1.46 | -0.14 -0.10 -0.10 | 0.00 0.00 | 2.59 2.59", "O1 | -0.25 -0.32 -0.14 | -1.02 -0.31 0.08 | 0.00 0.03 | -0.80 -1.47", "O2 | 1.16 -0.57 -0.31 | 0.31 -0.05 -0.11 | 0.00 0.66 | -0.78 -0.97", "O3 | -1.20 1.46 3.04 | -0.01 -0.02 -0.04 | 0.00 0.00 | -1.49 -1.48", "O4 | 0.24 2.10 0.69 | -0.02 -0.15 -0.13 | 0.00 0.01 | -1.46 -1.46", "O5 | 4.06 1.50 -2.05 | 0.01 -0.01 -0.02 | 0.00 0.00 | -1.47 -1.47", "O6 | 1.46 1.87 -2.01 | 0.03 0.06 -0.03 | 0.00 0.00 | -1.49 -1.50", "O7 | 2.90 1.47 0.40 | 0.03 -0.02 -0.03 | 0.00 0.00 | -1.46 -1.45", "O8 | 0.72 -0.45 2.33 | -0.09 -0.06 -0.08 | 0.00 0.01 | -1.47 -1.47", "O9 | 3.21 -0.76 -2.55 | 0.06 -0.02 0.01 | 0.00 0.00 | -1.47 -1.46", "O10 | -2.27 1.33 0.47 | -0.11 0.12 0.07 | 0.00 0.00 | -1.45 -1.43", "O11 | -1.88 -0.83 2.24 | -0.07 -0.04 0.20 | 0.00 0.00 | -1.46 -1.43", "O12 | 3.58 -0.85 -0.09 | 0.05 -0.09 0.05 | 0.00 0.21 | -1.42 -1.27", "Hf1 | -0.28 -2.04 -1.41 | -0.04 0.11 0.07 | 0.00 0.01 | 2.74 2.77", "Hf2 | -3.03 0.56 -1.31 | 0.16 -0.10 0.07 | 0.00 0.00 | 2.75 2.78", "Zr1 | -3.34 -2.09 1.36 | 0.05 0.10 -0.06 | 0.00 0.00 | 2.72 2.73", "Zr2 | -0.66 0.47 -3.83 | 0.00 -0.04 -0.05 | 0.00 0.00 | 2.73 2.73", "Zr3 | -0.63 -4.58 1.20 | 0.00 0.00 0.00 | 0.00 0.00 | 2.74 2.74", "Zr4 | -3.26 -1.94 -3.80 | -0.02 0.01 -0.04 | 0.00 0.00 | 2.74 2.74", "O13 | -4.92 1.97 0.31 | -0.11 0.11 0.12 | 0.00 0.00 | -1.39 -1.37"]}, "curves_in_HSE06": {"columns": "x | Q in u½Å | the cell's energy in eV above its own minimum, of Al_Hf–Al_Zr(0) | of Al_Hf–Al_Zr(-1). Brackets mark a point that the curve leaves out, as one charge's electrons are changing their state there or before it, and a dash one that wasn't obtained.", "points": ["-0.25 | -1.73 | 2.659 | –", "-0.20 | -1.36 | 1.448 | –", "-0.14 | -0.97 | 0.632 | –", "-0.09 | -0.65 | 0.254 | (3.938)", "0.00 | 0.00 | 0.000 | (3.662)", "0.11 | 0.77 | 0.225 | 2.777", "0.22 | 1.54 | 0.703 | 1.733", "0.33 | 2.31 | 1.238 | 1.076", "0.44 | 3.08 | 1.718 | 0.691", "0.56 | 3.85 | 2.085 | 0.454", "0.67 | 4.62 | 2.318 | 0.284", "0.78 | 5.39 | 2.437 | 0.144", "0.89 | 6.16 | (2.483) | 0.041", "1.00 | 6.92 | (2.508) | 0.000", "1.21 | 8.39 | (2.696) | 0.201", "1.36 | 9.39 | (3.082) | 0.634", "1.51 | 10.45 | (3.819) | 1.428", "1.66 | 11.50 | (4.958) | 2.631"]}, "host_crystal": {"primitive_cell_Å": ["0.0000 5.0511 0.0000", "-0.0077 0.0000 5.0781", "5.2654 0.0000 -0.0080"], "supercell_matrix": [[-2, 1, -1], [1, -2, -1], [-1, -2, 1]], "nearest_image_Å": 12.5, "means_over_directions_in_r²SCAN": {"optical_permittivity": 4.88, "static_permittivity": 23.6, "mean_longitudinal_optical_phonon_meV": 83}, "masses_of_one_band_and_valley_in_HSE06": {"electron": {"density_of_states": 1.8, "harmonic_mean": 1.8}, "hole": {"density_of_states": 2.5, "harmonic_mean": 1.7}}}, "notes_on_the_results": {"notes_with_values_in_HSE06_unless_they_name_another_method": ["At the other charge's structure Al_Hf–Al_Zr(0) has a lower electronic state than the one whose values are given: by 0.35 eV in r²SCAN (net spin 2 μB).", "This Al_Hf–Al_Zr(-1) lies 0.09 eV above the lowest that was found at that charge, and so is metastable. The level between the two charges' lowest states is at 1.92 eV from the valence band's edge.", "Al_Hf–Al_Zr(-1) is never the lowest charge (a negative U), by at least 0.40 eV: 0 and -2 are equal at 1.51 eV from the valence band's edge.", "In HSE06, DD-r²SCAN, HISS and r²SCAN an atom moves by over 0.6 Å, so one straight vibration describes the change only roughly.", "In r²SCAN the relaxation energy of Al_Hf–Al_Zr(0) is from a calculated point that the curves leave out, where the carrier has partly spread. The extended curve passes above it, at 2.14 eV, since the spreading lowers that point and the extension can overshoot, so the hole's barrier is rough."]}, "run_times": ["HSE06 relaxation and search for lower electronic states in our DFT code, 4 runs (144 atoms): 32 to 54 s each on one H100.", "HSE06 in our DFT code: both charges' relaxations, the points of both curves, and the searches for lower electronic states (144 atoms): 360 s on one H100.", "HSE06 relaxation of the perfect supercell, and band edges in the primitive cell, in our DFT code (144 atoms): 24 s on one H200.", "HSE06 electron–phonon couplings with the band edges in our DFT code (144 atoms): 62 s on one H100.", "DD-r²SCAN in our DFT code: both charges' relaxations, the points of both curves, and the searches for lower electronic states (144 atoms): 469 s on one H100.", "DD-r²SCAN relaxation of the perfect supercell, and band edges in the primitive cell, in our DFT code (144 atoms): 24 s on one H200.", "HISS in our DFT code: both charges' relaxations, the points of both curves, and the searches for lower electronic states (144 atoms): 472 s on one H100.", "HISS relaxation of the perfect supercell, and band edges in the primitive cell, in our DFT code (144 atoms): 34 s on one H200.", "r²SCAN in our DFT code: both charges' relaxations, the points of both curves, and the searches for lower electronic states (144 atoms): 1,209 s on 32 vCPUs (Intel Xeon 6975P-C).", "r²SCAN relaxation of the perfect supercell, and band edges in the primitive cell, in our DFT code (144 atoms): 17 s on 32 vCPUs (AMD EPYC)."]}